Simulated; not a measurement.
{"formula": "Rb3HBrCl", "space_group": "P2_1/m", "property": "refractive index and optical absorption", "method": {"name": "r²SCAN+rVV10 by independent particles, moved to HSE06's gap, without excitons, local fields, phonons or spin–orbit coupling", "program": "dft", "known_error": "In our tests on 54 crystals with direct gaps over 1.2 eV, it missed the refractive index measured below the gap by 3% on average, while Abbe numbers were about a quarter too high, and absorption near the edge was often only half the measured."}, "notes": ["The onsets rest on HSE06's gap, which is too narrow in such halides, and leave out excitons, which lower a real edge and so take back part of that error. In our tests on five, that gap lay from 1.5 eV under the measured edge of absorption to 0.3 above it.", "Coordinates of k are in the reciprocal axes of the conventional cell.", "The remaining notes are on the crystal's structure and ground state.", "The gap in r²SCAN+rVV10 is typically 20 to 30% too narrow, by our tests."], "structure": {"cell": {"a": 7.871, "b": 4.536, "c": 11.692, "beta": 101.97}, "sites": [["Rb", "2e", 0.0436, 0.25, 0.1717], ["Rb", "2e", 0.223, 0.25, 0.5161], ["Rb", "2e", 0.5622, 0.25, 0.1746], ["H", "2e", 0.8699, 0.25, 0.3609], ["Br", "2e", 0.6508, 0.25, 0.683], ["Cl", "2e", 0.2366, 0.25, 0.9496]], "relaxed_in": "r²SCAN+rVV10", "starting_structure": "a calculated one from the Alexandria database"}, "values": {"refractive_index_at_long_wavelengths": 1.58, "electronic_permittivity": 2.5, "refractive_index_at_589_nm": 1.61, "refractive_index_at_589_nm_by_polarisation": {"perpendicular to the ab plane": 1.6, "along b": 1.61, "along a": 1.61}, "birefringence_at_long_wavelengths": 0.009, "birefringence_at_589_nm": 0.01, "abbe_number": 31, "onset_of_direct_absorption_at_1_per_μm_eV": 4.82, "onset_above_band_gap_eV": 0.44, "onset_of_direct_absorption_at_10_per_μm_eV": 4.9, "direct_absorption_at_589_nm_per_μm": 0, "efficiency_of_an_ideal_solar_cell_0.5_μm_thick_by_direct_absorption_percent": 0.0}, "ground_state": {"method": "r²SCAN+rVV10", "program": "dft", "energy_above_hull_meV_per_atom": 23, "magnetic_order": "none"}, "notes_on_the_results": {"notes": ["Every transition is moved up by 0.69 eV, which makes the least direct gap 4.51 eV, as in HSE06. The band gap in HSE06 is 4.38 eV, and without phonons nothing is absorbed between the two.", "The transition across r²SCAN+rVV10's least direct gap, at a point near k = (0.14, 0, −0.17), is weak: its Kane energy 2|p|²/m is 0.09 eV, as a mean over polarisations. The first transition at that point whose mean Kane energy is 1 eV or more lies 1.91 eV higher.", "Direct absorption that is under 1 per μm, but can still matter in a thick piece, begins at the least direct gap of 4.51 eV.", "Some polarisation reaches 1 per μm at 4.54 eV, and at 4.84 eV all of them do, a spread of 0.30 eV. The first polarisation lies at 32° from c and the last along b, 90° apart. In between, the strongest absorption falls back to 0.64 per μm, at 4.80 eV.", "Up to 12 eV, the mean ε₂, smoothed by 0.1 eV, has peaks of 1.2 at 5.2 eV, 2.5 at 8.0 eV and 2.1 at 11.2 eV."]}, "run_times": {"this_property": ["HSE06 single point with band energies (12 atoms, 18 k-points, bands at 11 k-points): 27 s on 16 vCPUs (Intel Xeon).", "r²SCAN+rVV10 single point with independent-particle optics (12 atoms, 36 k-points, 18-point k-mesh for the optics, 113 bands, k·p interpolation between the k-points): 46 s on 4 vCPUs (Intel Xeon).", "r²SCAN+rVV10 single point with independent-particle optics (12 atoms, 36 k-points, 1 k-point for the optics, 34 empty bands): 35 s on 4 vCPUs (Intel Xeon).", "Together these used 13 vCPU-minutes."]}}